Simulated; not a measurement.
{"formula": "Ba6Sc2Al4O15", "space_group": "P2/c", "property": "point defect", "of": {"defect": "O vacancy", "site": ["O", "4g", 0.3174, 0.1839, 0.6902]}, "method": {"name": "DD-RSH-CAM supercell at one k-point, with the atoms held where r²SCAN left them after a search in PBEsol, and corrected for its size", "program": "VASP 6.6.1, with our DFT code for the band gap and the permittivities, and pydefect 0.10.1 for the correction", "known_error": "Seven anion vacancies' levels were 0.2 eV from measured ones on average."}, "notes": ["Only the nearest neighbours are listed, so longer bonds may be left out.", "The remaining notes are on the crystal's structure and ground state.", "The gap in r²SCAN is typically 20 to 30% too narrow, by our tests."], "caution": "Some of these results are doubtful; see the notes after them.", "values": {"host_band_gap_eV": 6.91, "stable_charges": [2, 0, -1, -2], "further_charges_may_be_stable": true, "transition_levels": [{"charges": "+2/0", "above_valence_band_eV": 4.58, "below_conduction_band_eV": 2.33}, {"charges": "0/-1", "above_valence_band_eV": 6.02, "below_conduction_band_eV": 0.89}, {"charges": "-1/-2", "above_valence_band_eV": 6.33, "below_conduction_band_eV": 0.58}]}, "structure": {"cell": {"a": 7.756, "b": 5.769, "c": 18.067, "beta": 92.02}, "sites": [["Ba", "2e", 0, 0.2347, 0.25], ["Ba", "2f", 0.5, 0.1926, 0.25], ["Ba", "4g", 0.0276, 0.2475, 0.5884], ["Ba", "4g", 0.4987, 0.2533, 0.5806], ["Sc", "4g", 0.2515, 0.2496, 0.4114], ["Al", "4g", 0.2226, 0.2581, 0.7715], ["Al", "4g", 0.2492, 0.2485, 0.0535], ["O", "2e", 0, 0.7205, 0.25], ["O", "4g", 0.0563, 0.2597, 0.1037], ["O", "4g", 0.2366, 0.0038, 0.4965], ["O", "4g", 0.238, 0.4933, 0.9923], ["O", "4g", 0.2444, 0.023, 0.8347], ["O", "4g", 0.2658, 0.4843, 0.3213], ["O", "4g", 0.3174, 0.1839, 0.6902], ["O", "4g", 0.4674, 0.251, 0.0889]], "relaxed_in": "r²SCAN", "starting_structure": "a guess, made by putting other elements into another crystal's structure, and relaxing or resizing it with learned potentials"}, "ground_state": {"method": "r²SCAN", "program": "our DFT code", "energy_above_hull_meV_per_atom": 0, "magnetic_order": "none"}, "notes_on_the_results": {"notes": ["Charges from +2 to −2 were calculated, in a supercell of 108 atoms whose images lie 9.7 Å apart. There, at one mean-value k-point, away from Γ, VASP relaxed twelve defect structures with PBEsol, and then, with r²SCAN, the best at each charge that the defect held. A relaxation stops, often at its first step in the second functional, once it is predicted to gain under 4 meV more in the first or 8 meV in the second, and that gain is counted. One that runs out of steps may have up to 50 meV left. The size correction (after Kumagai and Oba) uses a static permittivity of 15 to 23 by axis. Of three sites it is on the one that is lowest at a charge of +2, by 0.02 and 0.53 eV in PBEsol. Its other charges were started only there, and on another site its levels may differ. Of the eight sites that O has, only three were calculated.", "VASP then ran DD-RSH-CAM on five of the defect's structures and on the perfect cell, with the atoms held. Those are the states that were stable in r²SCAN or might become so, and the hybrid hasn't tested any other charge. The valence-band top is the perfect cell's highest level, moved by r²SCAN's step from its k-point to the true top, and the gap of 6.9 eV is DD-RSH-CAM's by our DFT code. DD-RSH-CAM's share of exact exchange falls from 100% at short range to 28% at long range, which is the inverse of the crystal's electronic permittivity, and is half way between at 0.3 Å.", "As the Fermi level rises through the gap, the defect's charge goes from +2 to 0, then −1, then −2. (+2/0) lies 4.58 eV above the valence-band top and 2.33 eV below the conduction-band bottom. It takes more than one electron at once, but there the charge +1 lies 0.09 eV higher, so near that a negative U isn't shown. (0/−1) lies 6.02 eV above the valence-band top and 0.89 eV below the conduction-band bottom. (−1/−2) lies 6.33 eV above the valence-band top and 0.58 eV below the conduction-band bottom.", "Counting from the valence-band top, the study from r²SCAN's energies, in HSE06's gap of 5.4 eV, has (+2/0) at 3.52 eV; (0/−1) at 4.92 eV; (−1/−2) at 5.16 eV. That puts (+2/0) 1.85 eV, (0/−1) 0.45 eV and (−1/−2) 0.21 eV below HSE06's conduction-band bottom.", "At a charge of +2, one O atom nearby moves 1.8 Å, to lie between two empty sites, and then has 2 Al at 1.86 Å. At a charge of 0, its nearest Al (at first 1.72 Å away) moves about 0.15 Å inwards. At a charge of −1, with one unpaired electron and 56% of the atoms' spin on four Ba, its nearest Al (at first 1.72 Å away) moves about 0.2 Å inwards. At a charge of −2, its nearest Al (at first 1.72 Å away) moves about 0.2 Å inwards.", "In the study in r²SCAN, the last electron at a charge of −1 and −2 is bound hardly more deeply, if at all, than one that traps itself in the perfect crystal, which gains perhaps 0.38 eV with its self-interaction avoided. So it may belong or pass to the host, and those charges may not be stable. In our tests on nine oxides of Zn, Cd or main-group metals, DD-RSH-CAM's gap was always wider than the measured one, by 0.7 eV on average. So this gap may be too wide, and levels may lie nearer one edge or both than is given."]}, "run_times": {"this_property": ["Our DFT code, r²SCAN DFPT permittivity and Born charges with their ground state (54 atoms, 12 k-points, further k-points of its own for the field's response): 30 s on 16 vCPUs (AMD EPYC).", "Our DFT code, RPA@r²SCAN dielectric matrix at one q-point with its ground state (54 atoms, 2 k-points, 3,370 empty bands, 100 eV screening cutoff): 3.1 min on 16 vCPUs (AMD EPYC).", "Our DFT code, DD-RSH-CAM single point (54 atoms, 8 k-points): 3.9 min on 32 vCPUs (Intel Xeon).", "Our DFT code, DD-RSH-CAM's screened stand-in single point with band energies (54 atoms, 8 k-points, bands at 1 k-point): 5.4 min on 32 vCPUs (Intel Xeon).", "Our DFT code, r²SCAN single point (54 atoms, 12 k-points): 7 s on 16 vCPUs (AMD EPYC).", "Our DFT code, HSE06 single point with band energies (54 atoms, 8 k-points, bands at 1 k-point): 4.2 min on 32 vCPUs (Intel Xeon).", "Our DFT code, r²SCAN single point with band energies (54 atoms, 30 k-points, bands at 4 k-points): 17 s on 16 vCPUs (Intel Xeon).", "Our DFT code, r²SCAN DFPT Γ-point phonons, permittivity and Born charges with their ground state (54 atoms, 12 k-points, further k-points of its own for the field's response): 2.6 min on 16 vCPUs (AMD EPYC).", "pydefect, finite-size charge corrections, 18 runs: 2 to 4 s each on 4 vCPUs, summing to 50 s.", "Its runs, timed or not, include those on the perfect crystal, and the semilocal search for the defect's structures."]}}